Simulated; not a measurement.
{"formula": "LiGaSe2", "space_group": "Pna2_1", "property": "an insulator's optical gap, which is its quasiparticle gap less the exciton's binding", "method": {"name": "G₀W₀ with the Wannier–Mott model, starting from the crystal as relaxed in r²SCAN", "program": "dft", "as_run": ["Optical gap by G₀W₀, with the Wannier–Mott model in place of the Bethe–Salpeter equation, in the DFT code, from r²SCAN's states on its structure from r²SCAN. Spin–orbit coupling, phonons and the ions' screening are left out."], "by_quantity": ["optical gap: G₀W₀ and the Wannier–Mott model, for the lowest exciton, which may be dark or indirect; with the binding by the Wannier–Mott model"], "in_general": "The lowest singlet exciton's binding energy is taken off G₀W₀'s gap from r²SCAN, which copper can make 1 eV too low. Spin–orbit coupling, phonons and the ions' screening are left out. The result missed 45 measured optical gaps above 3 eV by 0.4 eV on average, against HSE06's 0.8. It was 0.3 eV too high in d⁰ and f⁰ oxides under 5 eV, probably partly because our basis is incomplete, and averaged 0.3 too low above 5 eV. The DFT code calculates the quasiparticle levels and solves the equation. Our own scripts extrapolate both in k-points and basis, subtract the binding from the gap, and use the Wannier–Mott formula for an exciton that is too wide.", "caveats": ["No parameter was fitted to measurement, but r²SCAN is G₀W₀'s usual start here because it came nearest to measured gaps in tests, which may have included this crystal."]}, "notes": ["Optical gap by G₀W₀, with the Wannier–Mott model in place of the Bethe–Salpeter equation, in the DFT code, from r²SCAN's states on its structure from r²SCAN. Spin–orbit coupling, phonons and the ions' screening are left out."], "caution": "Some of these results are doubtful; see the notes after them.", "values": {"optical_gap_by_G₀W₀_and_the_Wannier–Mott_model_in_eV": "3.69 (with the binding by the Wannier–Mott model)", "energy_of_the_lowest_direct_exciton_by_G₀W₀_and_the_Wannier–Mott_model_in_eV": 3.69, "excess_of_the_least_direct_gap_over_the_band_gap_by_G₀W₀_before_the_exciton_in_eV": 0, "binding_energy_of_the_exciton_that_the_optical_gap_counts_in_eV": "0.09 (by the Wannier–Mott model)", "band_gap_by_G₀W₀_before_the_exciton_in_eV": 3.78, "is_found_to_have_a_dark_or_weak_lowest_exciton_with_no_bright_line_within_0.4_eV_(counted_as_no_if_its_brightness_isn't_calculated)": false}, "structure": {"cell": {"a": 6.878, "b": 8.278, "c": 6.591}, "sites": [["Li", "4a", 0.0875, 0.1218, 0], ["Ga", "4a", 0.0729, 0.626, 0.0032], ["Se", "4a", 0.0662, 0.6184, 0.3704], ["Se", "4a", 0.0937, 0.1346, 0.3871]], "relaxed_in": "r²SCAN", "starting_structure": "a measured one from the Crystallography Open Database"}, "notes_on_the_results": {"notes": ["Band gap by G₀W₀: 3.78 eV, direct, at Γ.", "The exciton is too wide for the equation's k-meshes, so its binding there isn't settled. The Wannier–Mott model stands in, with r²SCAN's masses and an electronic permittivity of 5.28 by perturbation theory. It gives a binding energy of 0.09 eV. The exciton's brightness isn't calculated.", "Optical gap: 3.69 eV, with a numerical error of about 0.07 eV."], "on_the_method": {"caveats": ["The exciton is too wide for the equation's k-meshes, so its binding there isn't settled. The Wannier–Mott model stands in, with r²SCAN's masses and an electronic permittivity of 5.28 by perturbation theory. It gives a binding energy of 0.09 eV."], "uncertainty_of_the_calculation": {"optical gap": "0.07 eV"}}}, "run_times": {"this_calculation": ["G₀W₀@r²SCAN quasiparticle energies with their ground state, 3 runs (16 atoms): from 26 s (2 k-points, 948 bands, 100 eV screening cutoff) to 84 s (8 k-points, 948 bands, 100 eV screening cutoff) on 4 vCPUs (AMD EPYC), summing to 2.8 min.", "G₀W₀@r²SCAN quasiparticle energies with their ground state, 2 runs (16 atoms): 20 s (2 k-points, 1,918 bands, 165 eV screening cutoff) and 60 s (16 k-points, 948 bands, 100 eV screening cutoff) on 16 vCPUs (AMD EPYC).", "G₀W₀@r²SCAN quasiparticle energies with their ground state (16 atoms, 2 k-points, 3,685 bands, 260 eV screening cutoff): 76 s on 60 vCPUs (AMD EPYC).", "r²SCAN single point with band energies, 2 runs (16 atoms): 25 s (36 k-points, bands at 2 k-points) and 45 s (96 k-points, bands at 12 k-points) on 4 vCPUs (AMD EPYC).", "r²SCAN single point with band energies (16 atoms, 96 k-points, bands at 53 k-points): 16 s on 16 vCPUs (AMD EPYC).", "r²SCAN DFPT permittivity and Born charges with their ground state (16 atoms, 72 k-points, 288-point k-mesh for the field's response in a reduced basis): 3.3 min on 16 vCPUs (AMD EPYC).", "BSE@r²SCAN singlet and triplet excitons with their ground state and RPA screening, 4 runs (16 atoms, 6 valence and 4 conduction bands, 301 empty bands in the screening, 50 eV screening cutoff): from 59 s (3×3×3 k-mesh) to 3.3 min (64 k-points) on 16 vCPUs (AMD EPYC), summing to 7.0 min.", "Together these used 4.7 vCPU-hours."]}}